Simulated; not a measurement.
{"formula": "YNi", "space_group": "Pnma", "property": "relaxed structure and ground state", "method": {"name": "r²SCANh", "program": "dft", "in_general": "The crystal is relaxed with density functional theory in a plane-wave PAW code, using r²SCANh, a hybrid of r²SCAN with a tenth of exact exchange, with spin. DFT starts from a learned potential's guess (PET-MAD or PET-OMat) where that lies near the starting structure, and from the starting structure too where the guess goes far. A few collinear magnetic orders are tried wherever a moment survives, and the relaxation keeps the starting symmetry unless such an order lowers it. All this is at 0 K, for perfectly ordered crystals, without zero-point energy, spin–orbit coupling, a Hubbard U or long-range dispersion forces. Here r²SCAN relaxes each crystal first and searches its magnetic orders. r²SCANh then relaxes it again on a coarser k-mesh, and its energy is corrected to the usual mesh by the change that r²SCAN shows between the two. That leaves an error of about 2 meV per atom in an insulator, and up to 20 in a metal. Where both functionals give a crystal no moments and a gap of over 0.15 eV, and r²SCAN shows that the coarser mesh displaces its structure, that is corrected in the same way.", "caveats": ["Elemental Ni's magnetic order and energy are in doubt, since its d orbitals have several states. In our tests in HSE06, a ferromagnet of lower symmetry lay 0.05 eV per atom below the cubic one that was compared."]}, "notes": ["r²SCANh began from r²SCAN's result, and ran on a coarser k-mesh. Its energy is corrected to the usual mesh by the change that r²SCAN shows between the two, which in a metal leaves it uncertain by 5 to 20 meV per atom.", "Elemental Ni's magnetic order and energy are in doubt, since its d orbitals have several states. In our tests in HSE06, a ferromagnet of lower symmetry lay 0.05 eV per atom below the cubic one that was compared."], "values": {"volume_Å3_per_atom": 19.88, "density_g_per_cm3": 6.16, "formation_energy_eV_per_atom": -0.359, "band_gap_eV": 0.0, "magnetic_order": "none"}, "structure": {"cell": {"a": 6.999, "b": 4.248, "c": 5.349}, "sites": [["Y", "4c", 0.1813, 0.25, 0.1329], ["Ni", "4c", 0.0356, 0.25, 0.623]], "relaxed_in": "r²SCANh", "starting_structure": "a measured one from the Crystallography Open Database", "before_relaxation": {"space_group": "Pnma", "cell": {"a": 7.156, "b": 4.124, "c": 5.515}, "sites": [["Y", "4c", 0.1798, 0.25, 0.1325], ["Ni", "4c", 0.0357, 0.25, 0.6233]]}}, "measured": ["Measured at an unlisted temperature: a = 7.156 Å, b = 4.124 Å and c = 5.515 Å (Klepp and Parthé, Acta Crystallographica B 36, 3093, 1980; COD 2106095). The relaxed volume is 2.3% smaller. In the measured cell, the relaxed fractional coordinates put every atom within 0.02 Å of its measured place."], "notes_on_the_results": {"notes": ["Relaxed YNi: space group Pnma, 8 atoms in the primitive cell, 19.88 Å³ per atom, 6.16 g/cm³", "Neighbours: Y has 7 Ni at 2.81 to 2.92 Å and 6 Y (4 at 3.55 and 2 at 3.60 Å). Ni has 2 Ni at 2.55 Å (113° apart) and 7 Y at 2.81 to 2.92 Å.", "Formation energy: −0.359 eV per atom, from hcp Y (space group P6_3/mmc, ferromagnetic in the lowest state that our search found in r²SCANh, unlike the real metal; the moments lower it by about 75 meV per atom) and ferromagnetic fcc Ni (space group Fm-3m).", "Magnetism: no moments. No lower state with moments came from a search in r²SCAN, or from a start with high spins in r²SCANh.", "r²SCAN had relaxed the crystal to 20.09 Å³ per atom.", "Band gap (r²SCANh): none, so it is a metal."]}, "run_times": {"this_calculation": ["r²SCAN single point, 12 runs (8 atoms): from 6 s (90 k-points) to 27 s (200 k-points, spin-polarised, light settings) on 4 vCPUs, summing to 3.1 min.", "r²SCAN single point, 2 runs (16 atoms, 5×5×5 k-mesh, spin-polarised, light settings): 18 to 30 s each on 16 vCPUs.", "r²SCAN relaxation (8 atoms, 240 k-points, 5 steps): 7 s on 16 vCPUs (AMD EPYC).", "r²SCANh single point, 3 runs (8 atoms, 90 k-points): from 73 s to 4.8 min (spin-polarised) on 16 vCPUs (AMD EPYC), summing to 10 min.", "r²SCANh relaxation (8 atoms, 90 k-points, 8 steps): 5.1 min on 16 vCPUs (AMD EPYC).", "Together these used 4.6 vCPU-hours."]}}